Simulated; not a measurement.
{"formula": "Ni2AuGa", "space_group": "P4/mmm", "property": "Bader charges", "method": {"name": "r²SCAN, with Bader's analysis of the density", "program": "our DFT code", "known_error": "In our tests on over 100 crystals, our DFT code's and VASP's mean charges of an element differed by 0.01 e in the median, and by about 0.3 e at most, in perchlorates, where our DFT code's match a calculation with all the electrons."}, "notes": ["A Bader charge is not an oxidation state: in a salt it's usually smaller, and in an alloy it also counts how the atoms share the space.", "Our own script averages the atoms' charges, and gives any maximum of the density on a bond between two like atoms of a non-metal or metalloid to those atoms.", "Electrons between the atoms, as in an electride, count as an atom's unless the density has a maximum there.", "The values leave out spin–orbit coupling."], "values": {"mean_charges_e": {"Ni": 0.04, "Au": -0.69, "Ga": 0.6}, "mean_basin_volumes_Å3": {"Ni": 11.3, "Au": 17.6, "Ga": 11.5}}, "structure": {"cell": {"a": 3.805, "c": 3.57}, "sites": [["Ni", "2e", 0, 0.5, 0.5], ["Au", "1a", 0, 0, 0], ["Ga", "1c", 0.5, 0.5, 0]], "relaxed_in": "r²SCAN", "starting_structure": "a calculated one from the Alexandria database"}, "ground_state": {"method": "r²SCAN", "program": "our DFT code", "energy_above_hull_meV_per_atom": 61, "magnetic_order": "none"}, "run_times": {"this_property": ["Our DFT code, r²SCAN single point with Bader charges (4 atoms, 4,056 k-points): 22 s on 4 vCPUs (AMD EPYC)."]}}